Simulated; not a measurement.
{"formula": "CaMo13P9", "space_group": "P-6m2", "property": "relaxed structure and formation energy", "method": {"name": "r²SCAN", "program": "dft", "known_error": "On compounds other than oxides and halides in our tests, it missed measured formation enthalpies by 0.06 eV per atom and volumes by 1.6% on average. Its competing phases and elements may have used any of our builds. Put on one zero, their energies agreed within 0.13 meV per atom in nine of ten, but about one magnetic run in fifty ended in another state."}, "notes": ["A learned potential took the relaxation's first steps, and DFT finished it. No distortion of lower symmetry was looked for, except any that an order of spins or orbitals brings, so the crystal may be unstable against one.", "The hull is built from a list of measured and predicted phases of these elements, in the same method. Most of those were relaxed by a learned potential and then loosely by DFT, which in a few left the potential's cell as it was.", "In our tests the cohesive energies of 22 transition metals missed by 0.4 eV per atom on average, and a compound carries its elements' errors in proportion.", "The states at the Fermi level are averaged over about 0.1 eV.", "A label such as Mo1 counts that element's sites, in the structure's order.", "Our list of phases has no other structure of this formula, so none was compared."], "values": {"formation_energy_eV_per_atom": -0.592, "energy_above_hull_meV_per_atom": 20, "cohesive_energy_eV_per_atom": 5.19, "band_gap_eV": 0.0, "states_at_fermi_level_per_eV_per_atom": 0.53, "unenhanced_sommerfeld_coefficient_mJ_per_K2_per_mol_of_atoms": 1.24, "density_g_per_cm3": 7.72, "volume_Å3_per_atom": 14.65, "magnetic_order": "none", "dimensions_of_bonding": 3, "is_polar": false, "nearest_neighbours_Å": {"Mo–P": 2.35, "Ca–P": 2.89}, "neighbours": {"Ca": "6 P at 2.89 Å [distorted CaP₆ trigonal prism]", "Mo1": "6 P at 2.46 Å and 8 Mo (6 at 3.04 and 2 at 3.31 Å) [MoP₆ trigonal prism]", "Mo2": "5 P (4 at 2.47 and 1 at 2.70 Å) and 10 Mo at 2.96 to 3.31 Å", "Mo3": "4 P (2 at 2.35 and 2 at 2.54 Å), 8 Mo (4 at 2.93, 2 at 3.09 and 2 at 3.31 Å) and 2 Ca at 3.16 Å", "Mo4": "5 P (2 at 2.40, 2 at 2.55 and 1 at 2.69 Å) and 9 Mo at 2.93 to 3.31 Å", "P1": "8 Mo (2 at 2.35, 4 at 2.47 and 2 at 2.69 Å)", "P2": "6 Mo (2 at 2.54 and 4 at 2.55 Å) and 2 Ca at 2.89 Å", "P3": "7 Mo (4 at 2.40, 2 at 2.46 and 1 at 2.70 Å)"}, "shortest_distances_of_other_pairs_Å": {"Ca–Ca": 3.31}, "lowest_mixture_of_other_formulas": [{"formula": "MoP", "space_group": "P-6m2", "share_of_atoms": 0.511, "formation_energy_eV_per_atom": -0.709, "structure_is_from": "the Materials Project"}, {"formula": "Mo3P", "space_group": "I-42m", "share_of_atoms": 0.413, "formation_energy_eV_per_atom": -0.357, "structure_is_from": "the Materials Project"}, {"formula": "Ca4P3", "space_group": "Pbam", "share_of_atoms": 0.076, "formation_energy_eV_per_atom": -1.341, "structure_is_by_analogy": true}], "energy_above_that_mixture_meV_per_atom": 20}, "structure": {"cell": {"a": 10.844, "c": 3.308}, "sites": [["Ca", "1a", 0, 0, 0], ["Mo", "1c", "1/3", "2/3", 0], ["Mo", "3k", 0.5737, 0.4263, 0.5], ["Mo", "3k", 0.8566, 0.1434, 0.5], ["Mo", "6l", 0.0546, 0.3843, 0], ["P", "3j", 0.7679, 0.2321, 0], ["P", "3k", 0.1259, 0.8741, 0.5], ["P", "3k", 0.4301, 0.5699, 0.5]], "relaxed_in": "r²SCAN", "before_relaxation": {"source": "a guess, made by putting other elements into another crystal's structure, and relaxing or resizing it with learned potentials", "space_group": "P-6m2", "cell": {"a": 10.857, "c": 3.288}, "sites": [["Ca", "1a", 0, 0, 0], ["Mo", "1c", "1/3", "2/3", 0], ["Mo", "3k", 0.5736, 0.4264, 0.5], ["Mo", "3k", 0.8566, 0.1434, 0.5], ["Mo", "6l", 0.0562, 0.3827, 0], ["P", "3j", 0.7672, 0.2328, 0], ["P", "3k", 0.1243, 0.8757, 0.5], ["P", "3k", 0.4305, 0.5695, 0.5]]}}, "notes_on_the_results": {"notes": ["Through its 6 P, Ca shares faces with 2 Ca, edges with 12 Mo, and corners with 12 Mo. Through its 4 to 6 P, each Mo shares faces with 0 to 2 Mo, edges with 0 to 2 Ca and 6 to 10 Mo, and corners with 0 to 2 Ca and 11 to 18 Mo (Mo–P–Mo 90 to 141°).", "The formation energy is relative to fcc Ca, bcc Mo and black P (measured enthalpies usually start from red P or else from white P, which lies higher).", "The relaxed crystal is itself among the listed phases, one built by analogy with a form of UMo₁₃P₉.", "No lower state came from starting with parallel spins."]}, "run_times": {"relaxation_and_ground_state": ["The learned potential PET-MAD, first guess at the structure, which DFT may not use (23 atoms): 10 s on 4 vCPUs (AMD EPYC).", "r²SCAN single point, 2 runs (23 atoms): 25 s (176 k-points, light settings) and 42 s (63 k-points, spin-polarised) on 4 vCPUs (AMD EPYC).", "r²SCAN single point, 3 runs (23 atoms): from 15 s to 21 s (both of those: 176 k-points, spin-polarised, light settings) on 16 vCPUs (AMD EPYC), summing to 53 s.", "r²SCAN relaxation (23 atoms, 176 k-points, 6 steps): 18 s on 16 vCPUs (AMD EPYC).", "r²SCAN single point with band energies (23 atoms, 192 k-points, bands at 77 k-points): 22 s on 16 vCPUs (AMD EPYC).", "Together these used 30 vCPU-minutes."]}}